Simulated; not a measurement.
{"step": "SiH2Cl* → SiH2* + Cl*", "face": "hexagonal MoSi₂(10-11)", "about": "Part of a network of reactions for the thermal atomic layer deposition of MoSi2 on itself. The slab was cut from the crystal at rev-vdW-DF2's lattice (a = 4.612, c = 6.600 Å), and is 6.8 Å thick, with its lowest 45% of atoms held and Si outermost. In rev-vdW-DF2 it had the lowest surface energy, by only 0.7%, of 24 endings of 6 low-index faces that aren't polar, each in its smallest cell, at chemical potentials midway between those of the film's equilibria with its two neighbouring solids. In rev-vdW-DF2's tests of this slab with Cl, CO and an adatom, a finer k-mesh than the energies' moved an energy of adsorption by up to 0.02 eV (1.5%), a wider cell (where the site was the same) by 0.02 eV (1.3%), and more held layers by 0.03 eV (2.0%), where the percentages are of those energies' mean size. The solid MoSi2 of a cycle's reactions is the usual form, against which this one's static energy is +0.028 eV an atom in rev-vdW-DF2. The film is taken to be this form of the crystal, though it may grow in another, or be amorphous.", "method": "Plane-wave PAW DFT in our DFT code. rev-vdW-DF2 made the structures and vibrations, from starts that learned potentials proposed, and r²SCAN+rVV10, optB88-vdW and RPBE are single points on those structures. optB88-vdW is close kin to rev-vdW-DF2, so their agreement shows little, and RPBE has no dispersion, so it binds large fragments too weakly. A star marks what is adsorbed. Each fragment is alone in its cell on a clean face, where a film that grows is crowded and rough. Energies are electronic, with no zero-point energy unless they say so. The slab is Mo18Si42, with its lowest 27 atoms held, in a cell of 1.07 nm² by 22.5 Å, with a dipole correction. Its k-mesh is 2×2 shifted for structures and 3×3 for energies, which are extrapolated from a Gaussian smearing of 0.2 eV. Each energy had a search for lower electronic states. rev-vdW-DF2's also tested for a magnet, and the other methods have spin only where it found one. Wavenumbers are with the slab held still, so by the reduced mass the stretch of a bond to one of its atoms is too low, by up to about half where that atom is much the lighter. Reactants and products are each at their lowest found, and apart, from runs that aren't among those timed here. Atoms count as bonded within 1.22 times the sum of their covalent radii plus 0.1 Å, and hollows of different stacking aren't told apart.", "search": "The learned potential PET-MAD began 18 scans and 40 guesses with the bonds half made, and refined the lowest, which it also tried at 24 other places. Another learned potential climbed from 32 copies of the lowest tops. DFT tried 2 of the lowest paths, and a lower one may exist. Moves between sites and conformers are taken to be faster than the step. One calculator jumped between all these structures, which is the likely cause of any warning on its trajectory's energy.", "known_errors": ["Against 15 barriers of small molecules on Ru, Rh, Ir and NiAl, derived from measurements (three are those of functionals that match molecular beams, one of them RPBE), the mean absolute error was 0.41 eV (46% of the mean size) in rev-vdW-DF2, 0.50 (55%) in r²SCAN+rVV10, 0.35 (39%) in optB88-vdW and 0.16 (18%) in RPBE. On average rev-vdW-DF2 put the 7 from the gas 0.56 eV (77%) too low, the 5 splittings on the surface 0.29 eV (31%) too low and the 3 recombinations 0.28 eV (22%) too high. In rev-vdW-DF2, 29 differences between them of over 0.2 eV (0.87 on average) were 58% off, and 86% had the right sign. So rev-vdW-DF2 missed our pass mark (0.2 eV and 25%, with differences under 50% off and 85% right in sign). RPBE met it. Trends between faces are barely tested. No measured case had a halogen, a precursor or a large ligand, or was on Mo or a silicide.", "A random 162 steps were searched again on PET-MAD alone, about three times as hard and from another seed. In rev-vdW-DF2 its top was over 0.1 eV lower (about 14% of a typical barrier) in 24, and that much higher in 11. Only 10 of the lower ones were converged saddles that lead to the products, and those were at most 0.5 eV lower.", "As a test of the program alone, VASP made r²SCAN+rVV10 single points on the same structures for 1099 steps of smaller fragments without spin. Its barriers differed from our DFT code's by a mean 0.004 eV (0.6% of their mean size), and by at most 0.03."], "outcome": "On the lowest proposed path DFT couldn't converge this step's saddle, so the barrier is only an estimate, which may be too high or too low. The top is no stationary point: DFT relaxed it with its reacting coordinates held where PET-MAD's path was highest, and with springs on any other bond within the adsorbate that was about to part. ", "reaction_energy_eV": {"rev-vdW-DF2": -0.54, "r²SCAN+rVV10": -0.7, "optB88-vdW": -0.55, "RPBE": -0.4, "range": "0.30 eV, 55% of their mean size (0.16 eV without RPBE)", "signs": "agree"}, "in_rev-vdW-DF2": {"apart": {"SiH2Cl*": "Si to 2 Mo and 1 Si; H to 1 Mo", "Cl*": "Cl to 1 Mo and 1 Si", "SiH2*": "Si to 2 Mo and 2 Si; H to 1 Mo"}, "at_the_top": {"bonds_to_the_slab_Å": {"Si1–Mo(s)": [2.55, 2.58], "Si1–Si(s)": [2.68], "H3–Mo(s)": [1.79], "Cl4–Si(s)": [2.67]}, "own_bonds_Å": {"Si1–H2": 1.5, "Si1–H3": 1.77, "Si1–Cl4": 2.23}, "bader_charge_e": -0.39, "bader_charges_e": {"Si1": 1.35, "H2": -0.62, "H3": -0.43, "Cl4": -0.68}, "work_function_eV": {"clean": 5.07, "with_it": 5.03}, "d_band_centre_of_the_bonded_atoms_when_clean_eV": -0.19, "largest_move_of_a_slab_atom_Å": 0.24, "wavenumbers_cm-1": "16 107 139 193 283 345 505 603 746 804 1612 2105", "structure_Å": "Si1 0.00 0.00 0.70; H2 -0.81 -0.56 1.82; H3 -0.47 1.70 0.69; Cl4 1.64 0.80 1.99; Mo(s) 0.85 -1.08 -1.49; Mo(s) -0.57 1.72 -1.10; Si(s) 2.01 1.16 -0.63"}}, "run_times": ["a search for a fragment's poses with the learned potential PET-MAD (64 atoms): 183 s on 16 vCPUs (Intel Xeon).", "a search for a step's saddles with the learned potential PET-MAD (64 atoms): 567 s on 16 vCPUs (Intel Xeon).", "rev-vdW-DF2 search for a saddle and its ends in our DFT code, with the learned potential PET-MAD choosing the steps, 2 runs (64 atoms): 341 to 1,169 s each on 16 vCPUs (AMD EPYC).", "rev-vdW-DF2 relaxation of a slab in our DFT code (60 atoms): 35 s on 16 vCPUs (Intel Xeon).", "rev-vdW-DF2 single point on a slab in our DFT code, with a search for lower electronic states, 3 runs (60 to 64 atoms): 17 to 202 s each on 16 vCPUs (AMD EPYC).", "r²SCAN+rVV10 single point on a slab in our DFT code, with a search for lower electronic states, 2 runs (60 to 64 atoms): 61 to 104 s each on 16 vCPUs (AMD EPYC, Intel Xeon).", "optB88-vdW single point on a slab in our DFT code, with a search for lower electronic states, 2 runs (60 to 64 atoms): 34 to 101 s each on 16 vCPUs (AMD EPYC, Intel Xeon).", "RPBE single point on a slab in our DFT code, with a search for lower electronic states, 2 runs (60 to 64 atoms): 34 to 40 s each on 16 vCPUs (Intel Xeon).", "searches for saddles and their ends with a learned potential, and not DFT (64 atoms): 19 s on one shared H100.", "rev-vdW-DF2 force constants of an adsorbate by finite differences in our DFT code (64 atoms): 175 s on 16 vCPUs (AMD EPYC)."]}